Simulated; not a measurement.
{"formula": "Rh2(SeO3)3", "space_group": "P6_3/m", "property": "band gap", "method": {"name": "HSE06, without phonons or spin–orbit coupling, but for the values that name the coupling", "program": "dft", "known_error": "In our tests on 13 compounds of Ru, Rh or Os without moments, to which it gave under 2.3 eV, HSE06's gap was always wider than the measured one, by 0.35 eV on average."}, "notes": ["If this gap lies between the filled and the empty d levels of Rh, excitations within that shell can absorb light far below it."], "structure": {"cell": {"a": 7.854, "c": 7.482}, "sites": [["Rh", "4f", "1/3", "2/3", 0.0632], ["Se", "6h", 0.3135, 0.0411, 0.25], ["O", "6h", 0.11, 0.5366, 0.25], ["O", "12i", 0.1823, 0.7701, 0.569]], "relaxed_in": "r²SCAN", "starting_structure": "a calculated one from the Open Quantum Materials Database"}, "values": {"band_gap_eV": 3.4, "gap_type": "direct", "valence_top_at": "K", "conduction_bottom_at": "K", "least_direct_gap_eV": 3.4, "band_gap_with_spin_orbit_eV": 3.37}, "ground_state": {"method": "r²SCAN", "program": "dft", "energy_above_hull_meV_per_atom": 13, "band_gap_eV": 1.89, "magnetic_order": "none"}, "notes_on_the_results": {"notes": ["The gap with spin–orbit coupling is HSE06's, less the 0.03 eV that the coupling takes from the gap in r²SCAN on this structure."]}, "run_times": {"this_property": ["HSE06 single point with band energies (28 atoms, 3×3×3 k-mesh, bands at 5 k-points): 35 s on 16 vCPUs (AMD EPYC).", "r²SCAN+SOC single point with band energies (28 atoms, 3×3×3 k-mesh, with a search for the band edges over many further k-points): 17 s on 16 vCPUs (AMD EPYC).", "Together these used 14 vCPU-minutes.", "Of these, the runs added for a study of the band edges with spin–orbit coupling (methods run: r²SCAN+SOC) used 4.5 vCPU-minutes.", "A calculation may also rest on runs that weren't added for it."]}}